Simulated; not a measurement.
{"formula": "Bi4(Te2O10)(IO3)2Cl2", "space_group": "Cc", "property": "band gap", "method": {"name": "HSE06, without phonons or spin–orbit coupling, but for the values that name the coupling", "program": "dft", "known_error": "In our tests on 56 compounds of Tl, Pb or Bi, HSE06 without spin–orbit coupling missed the measured gap by 0.5 eV on average, and was usually too wide."}, "notes": ["HSE06's band edges were sought on its k-mesh, at points where the ground state's bands lie at or near their edges, and where its own levels pointed to a narrower gap. So a place that symmetry doesn't fix is usually taken from those bands, and is only rough.", "The change that spin–orbit coupling makes to the gap is from HSE06 made self-consistent with it.", "HSE06's band edges weren't searched for again with the coupling, so its gap with that may really be narrower.", "In our tests on 16 gaps under 4 eV, HSE06 with the coupling was 0.2 eV narrower than measured on average, and it can be 1 eV narrower in an ionic crystal.", "Coordinates of k are in the reciprocal axes of the conventional cell."], "caution": "The crystal's structure or ground state is in some doubt; see the notes after the results.", "values": {"band_gap_eV": 4.34, "gap_type": "direct", "valence_top_at": "near k = (0, 0.19, 0)", "conduction_bottom_at": "near k = (0, 0.19, 0)", "least_direct_gap_eV": 4.34, "band_gap_with_spin_orbit_eV": 3.85, "least_direct_gap_with_spin_orbit_eV": 3.85}, "structure": {"cell": {"a": 22.035, "b": 5.305, "c": 15.172, "beta": 103.98}, "sites": [["Bi", "4a", 0, 0.1277, 0], ["Bi", "4a", 0.0346, 0.2074, 0.2636], ["Bi", "4a", 0.3006, 0.1917, 0.6569], ["Bi", "4a", 0.3333, 0.1286, 0.9155], ["Te", "4a", 0.3979, 0.3202, 0.2925], ["Te", "4a", 0.4391, 0.1817, 0.1188], ["I", "4a", 0.143, 0.2498, 0.7208], ["I", "4a", 0.1737, 0.2962, 0.0236], ["Cl", "4a", 0.0603, 0.3851, 0.448], ["Cl", "4a", 0.2772, 0.4282, 0.4584], ["O", "4a", 0.0105, 0.097, 0.6474], ["O", "4a", 0.114, 0.071, 0.8077], ["O", "4a", 0.1157, 0.1385, 0.0711], ["O", "4a", 0.1334, 0.4438, 0.2664], ["O", "4a", 0.1995, 0.4727, 0.6125], ["O", "4a", 0.2256, 0.1821, 0.7636], ["O", "4a", 0.236, 0.0643, 0.055], ["O", "4a", 0.3252, 0.118, 0.2578], ["O", "4a", 0.3532, 0.3847, 0.8071], ["O", "4a", 0.364, -0.0018, 0.0749], ["O", "4a", 0.3922, 0.4467, 0.1687], ["O", "4a", 0.412, 0.168, 0.4099], ["O", "4a", 0.4215, 0.3251, 0.9994], ["O", "4a", 0.4463, 0.056, 0.2427], ["O", "4a", 0.4768, 0.4816, 0.3381], ["O", "4a", 0.4917, 0.0908, 0.6068]], "relaxed_in": "r²SCAN", "starting_structure": "a measured one from the Crystallography Open Database"}, "ground_state": {"method": "r²SCAN", "program": "dft", "energy_above_hull_meV_per_atom": 0, "band_gap_eV": 3.53, "band_gap_with_spin_orbit_eV": 3.11, "magnetic_order": "none"}, "notes_on_the_results": {"notes": ["The valence bands are as high at the zone-boundary point k = (1, 0, 0), to within 0.01 eV.", "The remaining notes are on the crystal's structure and ground state.", "The ground state's band edges weren't searched for again with spin–orbit coupling, so its gap with that may be too wide."]}, "run_times": {"this_property": ["HSE06 single point with band energies, 2 runs (52 atoms, 10 k-points): 98 s (bands at 5 k-points) and 2.1 min (bands at 2 k-points) on 32 vCPUs (Intel Xeon).", "HSE06+SOC single point with band energies (52 atoms, 10 k-points, bands at 2 k-points): 27 min on 32 vCPUs (Intel Xeon).", "Together these used 16 vCPU-hours."]}}